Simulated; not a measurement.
{"formula": "RbSmP4O12", "space_group": "C2/c", "property": "infrared spectrum", "method": {"name": "r²SCAN, from the harmonic vibrations at Γ and the Born charges", "program": "our DFT code", "known_error": "In our tests of r²SCAN on 200 measured infrared and Raman lines of 41 crystals, half of the frequencies were within 1.6% and nine in ten within 7%, soft ones worst, but no intensity was compared with a measurement; none of those tests used our PAW files with 4f in the core."}, "notes": ["By symmetry, the optical modes are 26Ag + 28Bg, seen in Raman spectra alone; and 25Au + 26Bu, seen in infrared spectra alone.", "Only a few kinds of bond are examined in naming a mode's motion, so it may also stretch others.", "The lines are at their harmonic, transverse frequencies. Stability away from Γ wasn't calculated. Intensities are areas, averaged over directions and for a mole of the formula as it's written. A relative one has the largest as 100, and is null where symmetry forbids the line. Brackets give the direction of the field that is absorbed. Only the main shares of the kinetic energy are given.", "The remaining notes are on the crystal's structure and ground state.", "Sm is calculated as trivalent, with its 4f electrons held in the core, so their moment and levels are left out. Its PAW file is pslibrary's, regenerated with an added f projector that was set by agreement with VASP.", "Sm's empty 4f level may really lie below the conduction band, and narrow the gap.", "The gap in r²SCAN is usually too narrow, unless a real 4f level lies inside it."], "caution": "Some of these results are doubtful; see the notes after them.", "structure": {"cell": {"a": 7.867, "b": 12.746, "c": 10.599, "beta": 111.23}, "sites": [["Rb", "4e", 0, 0.1869, 0.25], ["Sm", "4e", 0, 0.8784, 0.25], ["P", "8f", 0.0391, 0.3337, 0.9909], ["P", "8f", 0.2181, 0.4766, 0.4407], ["O", "8f", 0.0608, 0.2517, 0.6087], ["O", "8f", 0.0668, 0.4322, 0.908], ["O", "8f", 0.1009, 0.3741, 0.4405], ["O", "8f", 0.1454, 0.0072, 0.4203], ["O", "8f", 0.2081, 0.3045, 0.1057], ["O", "8f", 0.2236, 0.0337, 0.6767]], "relaxed_in": "r²SCAN", "starting_structure": "a measured one from the Crystallography Open Database"}, "values": {"infrared_active_lines": 51, "strongest_line_cm-1": 991, "its_intensity_km_per_mol": 2467, "total_intensity_km_per_mol": 12969, "highest_polar_longitudinal_frequency_cm-1": 1353, "lines": [{"frequency_cm-1": 39, "symmetry": "Bu (⊥ b)", "relative_intensity": 0, "raman_active": false, "kinetic_energy": "Rb 74%"}, {"frequency_cm-1": 40, "symmetry": "Bg", "relative_intensity": null, "raman_active": true, "kinetic_energy": "Rb 97%"}, {"frequency_cm-1": 69, "symmetry": "Bg", "relative_intensity": null, "raman_active": true, "kinetic_energy": "O 61%"}, {"frequency_cm-1": 73, "symmetry": "Ag", "relative_intensity": null, "raman_active": true, "kinetic_energy": "Rb 67%, O 19%"}, {"frequency_cm-1": 79, "symmetry": "Bg", "relative_intensity": null, "raman_active": true, "kinetic_energy": "Rb 77%, O 17%"}, {"frequency_cm-1": 81, "symmetry": "Au (∥ b)", "relative_intensity": 0, "raman_active": false, "kinetic_energy": "Rb 41%, O 35%, P 19%"}, {"frequency_cm-1": 83, "symmetry": "Bu (⊥ b)", "relative_intensity": 0, "raman_active": false, "kinetic_energy": "Rb 67%, O 15%"}, {"frequency_cm-1": 85, "symmetry": "Ag", "relative_intensity": null, "raman_active": true, "kinetic_energy": "O 87%", "motion": "bends P₄O₁₂ groups"}, {"frequency_cm-1": 98, "symmetry": "Bu (⊥ b)", "relative_intensity": 0, "raman_active": false, "kinetic_energy": "O 51%, P 24%, Rb 24%", "motion": "shifts P₄O₁₂ groups"}, {"frequency_cm-1": 108, "symmetry": "Au (∥ b)", "relative_intensity": 0, "raman_active": false, "kinetic_energy": "O 42%, Rb 38%, P 19%"}, {"frequency_cm-1": 110, "symmetry": "Ag", "relative_intensity": null, "raman_active": true, "kinetic_energy": "O 50%, Sm 29%"}, {"frequency_cm-1": 118, "symmetry": "Bg", "relative_intensity": null, "raman_active": true, "kinetic_energy": "O 51%, Sm 42%"}, {"frequency_cm-1": 122, "symmetry": "Ag", "relative_intensity": null, "raman_active": true, "kinetic_energy": "Sm 44%, O 34%"}, {"frequency_cm-1": 127, "symmetry": "Bg", "relative_intensity": null, "raman_active": true, "kinetic_energy": "Sm 49%, O 36%, P 15%"}, {"frequency_cm-1": 139, "symmetry": "Ag", "relative_intensity": null, "raman_active": true, "kinetic_energy": "O 73%, P 20%", "motion": "turns P₄O₁₂ groups"}, {"frequency_cm-1": 140, "symmetry": "Au (∥ b)", "relative_intensity": 2, "raman_active": false, "kinetic_energy": "O 57%, Sm 25%, P 18%"}, {"frequency_cm-1": 141, "symmetry": "Bg", "relative_intensity": null, "raman_active": true, "kinetic_energy": "O 76%", "motion": "bends P₄O₁₂ groups"}, {"frequency_cm-1": 148, "symmetry": "Bg", "relative_intensity": null, "raman_active": true, "kinetic_energy": "O 49%, Sm 32%, P 19%", "motion": "turns P₄O₁₂ groups"}, {"frequency_cm-1": 154, "symmetry": "Bu (⊥ b)", "relative_intensity": 3, "raman_active": false, "kinetic_energy": "O 80%", "motion": "bends P₄O₁₂ groups"}, {"frequency_cm-1": 157, "symmetry": "Au (∥ b)", "relative_intensity": 1, "raman_active": false, "kinetic_energy": "O 57%, P 34%", "motion": "shifts P₄O₁₂ groups"}, {"frequency_cm-1": 162, "symmetry": "Bu (⊥ b)", "relative_intensity": 6, "raman_active": false, "kinetic_energy": "O 50%, Sm 40%"}, {"frequency_cm-1": 167, "symmetry": "Ag", "relative_intensity": null, "raman_active": true, "kinetic_energy": "O 72%, P 24%", "motion": "turns P₄O₁₂ groups"}, {"frequency_cm-1": 169, "symmetry": "Bu (⊥ b)", "relative_intensity": 4, "raman_active": false, "kinetic_energy": "O 59%, Sm 22%, P 15%"}, {"frequency_cm-1": 176, "symmetry": "Bu (⊥ b)", "relative_intensity": 8, "raman_active": false, "kinetic_energy": "Sm 47%, O 40%"}, {"frequency_cm-1": 177, "symmetry": "Au (∥ b)", "relative_intensity": 4, "raman_active": false, "kinetic_energy": "O 56%, Sm 32%"}, {"frequency_cm-1": 181, "symmetry": "Bg", "relative_intensity": null, "raman_active": true, "kinetic_energy": "O 73%, P 20%", "motion": "turns P₄O₁₂ groups"}, {"frequency_cm-1": 181, "symmetry": "Ag", "relative_intensity": null, "raman_active": true, "kinetic_energy": "O 73%"}, {"frequency_cm-1": 186, "symmetry": "Au (∥ b)", "relative_intensity": 0, "raman_active": false, "kinetic_energy": "O 90%", "motion": "bends P₄O₁₂ groups"}, {"frequency_cm-1": 193, "symmetry": "Bg", "relative_intensity": null, "raman_active": true, "kinetic_energy": "O 44%, Sm 41%"}, {"frequency_cm-1": 220, "symmetry": "Bg", "relative_intensity": null, "raman_active": true, "kinetic_energy": "O 91%", "motion": "bends P₄O₁₂ groups"}, {"frequency_cm-1": 223, "symmetry": "Bu (⊥ b)", "relative_intensity": 3, "raman_active": false, "kinetic_energy": "O 88%", "motion": "bends P₄O₁₂ groups"}, {"frequency_cm-1": 232, "symmetry": "Au (∥ b)", "relative_intensity": 0, "raman_active": false, "kinetic_energy": "O 91%", "motion": "bends P₄O₁₂ groups"}, {"frequency_cm-1": 235, "symmetry": "Ag", "relative_intensity": null, "raman_active": true, "kinetic_energy": "O 88%", "motion": "bends P₄O₁₂ groups"}, {"frequency_cm-1": 240, "symmetry": "Ag", "relative_intensity": null, "raman_active": true, "kinetic_energy": "O 69%, P 27%", "motion": "bends P₄O₁₂ groups"}, {"frequency_cm-1": 248, "symmetry": "Bg", "relative_intensity": null, "raman_active": true, "kinetic_energy": "O 66%, P 33%", "motion": "bends P₄O₁₂ groups"}, {"frequency_cm-1": 253, "symmetry": "Bu (⊥ b)", "relative_intensity": 0, "raman_active": false, "kinetic_energy": "O 98%", "motion": "bends P₄O₁₂ groups"}, {"frequency_cm-1": 261, "symmetry": "Au (∥ b)", "relative_intensity": 0, "raman_active": false, "kinetic_energy": "O 99%", "motion": "bends P₄O₁₂ groups"}, {"frequency_cm-1": 300, "symmetry": "Bu (⊥ b)", "relative_intensity": 0, "raman_active": false, "kinetic_energy": "O 95%", "motion": "bends P₄O₁₂ groups"}, {"frequency_cm-1": 301, "symmetry": "Au (∥ b)", "relative_intensity": 0, "raman_active": false, "kinetic_energy": "O 96%", "motion": "bends P₄O₁₂ groups"}, {"frequency_cm-1": 310, "symmetry": "Bu (⊥ b)", "relative_intensity": 1, "raman_active": false, "kinetic_energy": "O 87%", "motion": "bends P₄O₁₂ groups"}, {"frequency_cm-1": 314, "symmetry": "Au (∥ b)", "relative_intensity": 0, "raman_active": false, "kinetic_energy": "O 85%", "motion": "bends P₄O₁₂ groups"}, {"frequency_cm-1": 318, "symmetry": "Bg", "relative_intensity": null, "raman_active": true, "kinetic_energy": "O 83%, P 16%", "motion": "bends P₄O₁₂ groups"}, {"frequency_cm-1": 323, "symmetry": "Ag", "relative_intensity": null, "raman_active": true, "kinetic_energy": "O 86%", "motion": "bends P₄O₁₂ groups"}, {"frequency_cm-1": 333, "symmetry": "Bg", "relative_intensity": null, "raman_active": true, "kinetic_energy": "O 87%", "motion": "bends P₄O₁₂ groups"}, {"frequency_cm-1": 336, "symmetry": "Bu (⊥ b)", "relative_intensity": 4, "raman_active": false, "kinetic_energy": "O 93%", "motion": "bends P₄O₁₂ groups"}, {"frequency_cm-1": 339, "symmetry": "Ag", "relative_intensity": null, "raman_active": true, "kinetic_energy": "O 87%", "motion": "bends P₄O₁₂ groups"}, {"frequency_cm-1": 346, "symmetry": "Au (∥ b)", "relative_intensity": 0, "raman_active": false, "kinetic_energy": "O 93%", "motion": "bends P₄O₁₂ groups"}, {"frequency_cm-1": 356, "symmetry": "Bg", "relative_intensity": null, "raman_active": true, "kinetic_energy": "O 89%", "motion": "bends P₄O₁₂ groups"}, {"frequency_cm-1": 365, "symmetry": "Ag", "relative_intensity": null, "raman_active": true, "kinetic_energy": "O 83%, P 16%", "motion": "bends P₄O₁₂ groups"}, {"frequency_cm-1": 384, "symmetry": "Bu (⊥ b)", "relative_intensity": 1, "raman_active": false, "kinetic_energy": "O 93%", "motion": "bends P₄O₁₂ groups"}, {"frequency_cm-1": 389, "symmetry": "Au (∥ b)", "relative_intensity": 2, "raman_active": false, "kinetic_energy": "O 91%", "motion": "bends P₄O₁₂ groups"}, {"frequency_cm-1": 399, "symmetry": "Ag", "relative_intensity": null, "raman_active": true, "kinetic_energy": "O 76%, P 24%", "motion": "bends P₄O₁₂ groups"}, {"frequency_cm-1": 399, "symmetry": "Bg", "relative_intensity": null, "raman_active": true, "kinetic_energy": "O 74%, P 25%", "motion": "bends P₄O₁₂ groups"}, {"frequency_cm-1": 457, "symmetry": "Bg", "relative_intensity": null, "raman_active": true, "kinetic_energy": "O 65%, P 35%", "motion": "bends P₄O₁₂ groups"}, {"frequency_cm-1": 459, "symmetry": "Ag", "relative_intensity": null, "raman_active": true, "kinetic_energy": "O 70%, P 30%", "motion": "bends P₄O₁₂ groups"}, {"frequency_cm-1": 460, "symmetry": "Bg", "relative_intensity": null, "raman_active": true, "kinetic_energy": "O 81%, P 19%", "motion": "bends P₄O₁₂ groups"}, {"frequency_cm-1": 462, "symmetry": "Ag", "relative_intensity": null, "raman_active": true, "kinetic_energy": "O 75%, P 24%", "motion": "bends P₄O₁₂ groups"}, {"frequency_cm-1": 471, "symmetry": "Bu (⊥ b)", "relative_intensity": 1, "raman_active": false, "kinetic_energy": "O 72%, P 27%", "motion": "bends P₄O₁₂ groups"}, {"frequency_cm-1": 474, "symmetry": "Au (∥ b)", "relative_intensity": 1, "raman_active": false, "kinetic_energy": "O 72%, P 27%", "motion": "bends P₄O₁₂ groups"}, {"frequency_cm-1": 476, "symmetry": "Bu (⊥ b)", "relative_intensity": 21, "raman_active": false, "kinetic_energy": "O 72%, P 28%", "motion": "bends P₄O₁₂ groups"}, {"frequency_cm-1": 479, "symmetry": "Au (∥ b)", "relative_intensity": 6, "raman_active": false, "kinetic_energy": "O 66%, P 34%", "motion": "bends P₄O₁₂ groups"}, {"frequency_cm-1": 493, "symmetry": "Bg", "relative_intensity": null, "raman_active": true, "kinetic_energy": "O 75%, P 25%", "motion": "bends P₄O₁₂ groups"}, {"frequency_cm-1": 494, "symmetry": "Ag", "relative_intensity": null, "raman_active": true, "kinetic_energy": "O 75%, P 24%", "motion": "bends P₄O₁₂ groups"}, {"frequency_cm-1": 496, "symmetry": "Bu (⊥ b)", "relative_intensity": 0, "raman_active": false, "kinetic_energy": "O 72%, P 27%", "motion": "bends P₄O₁₂ groups"}, {"frequency_cm-1": 500, "symmetry": "Au (∥ b)", "relative_intensity": 25, "raman_active": false, "kinetic_energy": "O 72%, P 28%", "motion": "bends P₄O₁₂ groups"}, {"frequency_cm-1": 529, "symmetry": "Bu (⊥ b)", "relative_intensity": 5, "raman_active": false, "kinetic_energy": "O 68%, P 32%", "motion": "bends P₄O₁₂ groups"}, {"frequency_cm-1": 532, "symmetry": "Au (∥ b)", "relative_intensity": 5, "raman_active": false, "kinetic_energy": "O 72%, P 28%", "motion": "bends P₄O₁₂ groups"}, {"frequency_cm-1": 540, "symmetry": "Bg", "relative_intensity": null, "raman_active": true, "kinetic_energy": "O 79%, P 21%", "motion": "bends P₄O₁₂ groups"}, {"frequency_cm-1": 541, "symmetry": "Ag", "relative_intensity": null, "raman_active": true, "kinetic_energy": "O 80%, P 20%", "motion": "bends P₄O₁₂ groups"}, {"frequency_cm-1": 574, "symmetry": "Au (∥ b)", "relative_intensity": 0, "raman_active": false, "kinetic_energy": "O 69%, P 31%", "motion": "bends P₄O₁₂ groups"}, {"frequency_cm-1": 575, "symmetry": "Bu (⊥ b)", "relative_intensity": 9, "raman_active": false, "kinetic_energy": "O 70%, P 29%", "motion": "bends P₄O₁₂ groups"}, {"frequency_cm-1": 577, "symmetry": "Bg", "relative_intensity": null, "raman_active": true, "kinetic_energy": "O 80%, P 19%", "motion": "bends P₄O₁₂ groups"}, {"frequency_cm-1": 581, "symmetry": "Ag", "relative_intensity": null, "raman_active": true, "kinetic_energy": "O 79%, P 21%", "motion": "bends P₄O₁₂ groups"}, {"frequency_cm-1": 673, "symmetry": "Bg", "relative_intensity": null, "raman_active": true, "kinetic_energy": "O 57%, P 43%", "motion": "stretches P–O symmetrically"}, {"frequency_cm-1": 676, "symmetry": "Ag", "relative_intensity": null, "raman_active": true, "kinetic_energy": "O 58%, P 42%", "motion": "stretches P–O symmetrically"}, {"frequency_cm-1": 689, "symmetry": "Bu (⊥ b)", "relative_intensity": 5, "raman_active": false, "kinetic_energy": "P 63%, O 37%", "motion": "stretches P–O"}, {"frequency_cm-1": 696, "symmetry": "Au (∥ b)", "relative_intensity": 11, "raman_active": false, "kinetic_energy": "P 61%, O 39%", "motion": "stretches P–O"}, {"frequency_cm-1": 722, "symmetry": "Bu (⊥ b)", "relative_intensity": 11, "raman_active": false, "kinetic_energy": "P 52%, O 48%", "motion": "stretches P–O"}, {"frequency_cm-1": 744, "symmetry": "Au (∥ b)", "relative_intensity": 0, "raman_active": false, "kinetic_energy": "O 53%, P 47%", "motion": "stretches P–O"}, {"frequency_cm-1": 791, "symmetry": "Bg", "relative_intensity": null, "raman_active": true, "kinetic_energy": "P 71%, O 29%", "motion": "stretches P–O"}, {"frequency_cm-1": 808, "symmetry": "Ag", "relative_intensity": null, "raman_active": true, "kinetic_energy": "P 70%, O 30%", "motion": "stretches P–O"}, {"frequency_cm-1": 910, "symmetry": "Bg", "relative_intensity": null, "raman_active": true, "kinetic_energy": "O 88%", "motion": "stretches P–O antisymmetrically"}, {"frequency_cm-1": 910, "symmetry": "Ag", "relative_intensity": null, "raman_active": true, "kinetic_energy": "O 88%", "motion": "stretches P–O antisymmetrically"}, {"frequency_cm-1": 991, "symmetry": "Au (∥ b)", "relative_intensity": 100, "raman_active": false, "kinetic_energy": "O 79%, P 21%", "motion": "stretches P–O"}, {"frequency_cm-1": 995, "symmetry": "Bu (⊥ b)", "relative_intensity": 0, "raman_active": false, "kinetic_energy": "O 80%, P 20%", "motion": "stretches P–O"}, {"frequency_cm-1": 1004, "symmetry": "Au (∥ b)", "relative_intensity": 3, "raman_active": false, "kinetic_energy": "O 79%, P 21%", "motion": "stretches P–O"}, {"frequency_cm-1": 1010, "symmetry": "Bu (⊥ b)", "relative_intensity": 99, "raman_active": false, "kinetic_energy": "O 80%, P 20%", "motion": "stretches P–O"}, {"frequency_cm-1": 1054, "symmetry": "Bg", "relative_intensity": null, "raman_active": true, "kinetic_energy": "O 81%, P 19%", "motion": "stretches P–O"}, {"frequency_cm-1": 1060, "symmetry": "Ag", "relative_intensity": null, "raman_active": true, "kinetic_energy": "O 87%", "motion": "stretches P–O"}, {"frequency_cm-1": 1076, "symmetry": "Bg", "relative_intensity": null, "raman_active": true, "kinetic_energy": "O 87%", "motion": "stretches P–O symmetrically"}, {"frequency_cm-1": 1080, "symmetry": "Ag", "relative_intensity": null, "raman_active": true, "kinetic_energy": "O 80%, P 20%", "motion": "stretches P–O symmetrically"}, {"frequency_cm-1": 1113, "symmetry": "Au (∥ b)", "relative_intensity": 3, "raman_active": false, "kinetic_energy": "O 79%, P 21%", "motion": "stretches P–O"}, {"frequency_cm-1": 1114, "symmetry": "Bu (⊥ b)", "relative_intensity": 0, "raman_active": false, "kinetic_energy": "O 79%, P 21%", "motion": "stretches P–O"}, {"frequency_cm-1": 1121, "symmetry": "Bu (⊥ b)", "relative_intensity": 17, "raman_active": false, "kinetic_energy": "O 80%, P 20%", "motion": "stretches P–O"}, {"frequency_cm-1": 1126, "symmetry": "Au (∥ b)", "relative_intensity": 5, "raman_active": false, "kinetic_energy": "O 80%, P 20%", "motion": "stretches P–O"}, {"frequency_cm-1": 1158, "symmetry": "Bg", "relative_intensity": null, "raman_active": true, "kinetic_energy": "O 70%, P 30%", "motion": "stretches P–O symmetrically"}, {"frequency_cm-1": 1182, "symmetry": "Ag", "relative_intensity": null, "raman_active": true, "kinetic_energy": "O 70%, P 30%", "motion": "stretches P–O symmetrically"}, {"frequency_cm-1": 1227, "symmetry": "Ag", "relative_intensity": null, "raman_active": true, "kinetic_energy": "O 55%, P 45%", "motion": "stretches P–O antisymmetrically"}, {"frequency_cm-1": 1233, "symmetry": "Bu (⊥ b)", "relative_intensity": 64, "raman_active": false, "kinetic_energy": "O 55%, P 45%", "motion": "stretches P–O antisymmetrically"}, {"frequency_cm-1": 1238, "symmetry": "Bg", "relative_intensity": null, "raman_active": true, "kinetic_energy": "O 56%, P 44%", "motion": "stretches P–O antisymmetrically"}, {"frequency_cm-1": 1248, "symmetry": "Ag", "relative_intensity": null, "raman_active": true, "kinetic_energy": "O 55%, P 45%", "motion": "stretches P–O antisymmetrically"}, {"frequency_cm-1": 1249, "symmetry": "Au (∥ b)", "relative_intensity": 13, "raman_active": false, "kinetic_energy": "O 56%, P 44%", "motion": "stretches P–O antisymmetrically"}, {"frequency_cm-1": 1263, "symmetry": "Bu (⊥ b)", "relative_intensity": 75, "raman_active": false, "kinetic_energy": "O 55%, P 45%", "motion": "stretches P–O antisymmetrically"}, {"frequency_cm-1": 1269, "symmetry": "Bg", "relative_intensity": null, "raman_active": true, "kinetic_energy": "O 55%, P 45%", "motion": "stretches P–O antisymmetrically"}, {"frequency_cm-1": 1353, "symmetry": "Au (∥ b)", "relative_intensity": 0, "raman_active": false, "kinetic_energy": "O 55%, P 45%", "motion": "stretches P–O antisymmetrically"}]}, "ground_state": {"method": "r²SCAN", "program": "our DFT code", "energy_above_hull_meV_per_atom": 0, "magnetic_order_without_4f_moments": "none"}, "notes_on_the_results": {"notes": ["The second strongest line, at 1010 cm⁻¹, is 99% as strong as the strongest, so a small error could make them change places.", "The Born charges, as means over directions and each element's atoms, are 1.28 for Rb, 4.18 for Sm, 3.61 for P and −1.66 for O. A line's dipole needn't follow from the mean Born charges, since their principal values run from −3.39 to −0.90 for O."]}, "run_times": {"this_property": ["Our DFT code, r²SCAN DFPT Γ-point phonons, permittivity and Born charges with their ground state (36 atoms, 3×3×3 k-mesh): 30 min on 16 vCPUs (Intel Xeon)."]}}